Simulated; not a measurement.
{"formula": "SiP2", "space_group": "Pbam", "property": "band gap", "method": {"name": "HSE06, without phonons or spin–orbit coupling, but for the values that name the coupling", "program": "dft", "known_error": "In our tests on 150 semiconductors to which it gave 1 to 4 eV, HSE06 missed the measured gap by 0.3 eV on average, and was up to about 1 eV too narrow in ionic ones."}, "structure": {"cell": {"a": 9.917, "b": 14.535, "c": 3.439}, "sites": [["Si", "4g", 0.093, 0.1505, 0], ["Si", "4h", 0.1895, 0.7661, 0.5], ["P", "4g", 0.1709, 0.2959, 0], ["P", "4g", 0.2277, 0.5529, 0], ["P", "4h", 0.0422, 0.8849, 0.5], ["P", "4h", 0.1109, 0.6145, 0.5]], "relaxed_in": "r²SCAN+rVV10", "starting_structure": "a calculated one from the Materials Project"}, "values": {"band_gap_eV": 1.87, "gap_type": "direct", "valence_top_at": "Γ", "conduction_bottom_at": "Γ", "least_direct_gap_eV": 1.87, "band_gap_with_spin_orbit_eV": 1.87}, "measured": ["Measured: optical gap 1.89 eV (300 K, optical absorption)."], "ground_state": {"method": "r²SCAN+rVV10", "program": "dft", "energy_above_hull_meV_per_atom": 23, "band_gap_eV": 1.39, "magnetic_order": "none"}, "notes_on_the_results": {"notes": ["Spin–orbit coupling doesn't change the gap in r²SCAN on this structure, and so is taken not to change HSE06's.", "The remaining notes are on the crystal's structure and ground state.", "The crystal lies 23 meV per atom above another structure of this formula, a measured one (COD 8104412) in space group Pa-3, whose strongest bonds, judged by their lengths, form a three-dimensional network."]}, "run_times": {"this_property": ["HSE06 single point with band energies (24 atoms, 32 k-points, bands at 4 k-points): 22 s on 32 vCPUs (AMD EPYC).", "r²SCAN single point (24 atoms, 20 k-points): 10 s on 4 vCPUs (AMD EPYC).", "r²SCAN single point (24 atoms, 84 k-points): 7 s on 16 vCPUs (AMD EPYC).", "r²SCAN single point with band energies, 2 runs (24 atoms, 20 k-points): 8 s (bands at 24 k-points) and 10 s (bands at 43 k-points) on 16 vCPUs (AMD EPYC).", "r²SCAN single point with band energies (24 atoms, 20 k-points, bands at 7 k-points): 11 s on 4 vCPUs (AMD EPYC).", "r²SCAN+SOC single point with band energies (24 atoms, 20 k-points, with a search for the band edges over many further k-points): 17 s on 16 vCPUs (AMD EPYC).", "Together these used 24 vCPU-minutes.", "Of these, the runs added for a study of the band edges with spin–orbit coupling (methods run: r²SCAN, r²SCAN+SOC) used 13 vCPU-minutes.", "A calculation may also rest on runs that weren't added for it."]}}